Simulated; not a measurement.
{"formula": "ZnInPS", "space_group": "R3m", "property": "point defect", "of": {"defect": "S vacancy"}, "method": {"name": "DD-RSH-CAM supercell at one k-point, with the atoms held where r²SCAN left them after a search in PBEsol, and corrected for its size", "program": "VASP 6.6.1, with our DFT code for the band gap and the permittivities, and pydefect 0.10.1 for the correction", "known_error": "Seven anion vacancies' levels were 0.2 eV from measured ones on average."}, "notes": ["Charges from +2 to −2 were calculated, in a supercell of 48 atoms whose images lie 10.6 Å apart. There, at one mean-value k-point, away from Γ, VASP relaxed 13 defect structures with PBEsol, and then, with r²SCAN, the best at each charge that the defect held. A relaxation stops, often at its first step in the second functional, once it is predicted to gain under 4 meV more in the first or 8 meV in the second, and that gain is counted. One that runs out of steps may have up to 50 meV left. The size correction (after Kumagai and Oba) uses a static permittivity of 10.3 to 11.5 by axis.", "The remaining notes are on the crystal's structure and ground state.", "The gap in r²SCAN is typically 20 to 30% too narrow, by our tests."], "caution": "Some of these results are doubtful; see the notes after them.", "structure": {"cell": {"a": 4.033, "c": 19.538}, "sites": [["Zn", "3a", 0, 0, 0], ["In", "3a", 0, 0, 0.4977], ["P", "3a", 0, 0, 0.1196], ["S", "3a", 0, 0, 0.6279]], "relaxed_in": "r²SCAN", "starting_structure": "a calculated one from the Alexandria database"}, "values": {"host_band_gap_eV": 1.95, "stable_charges": [2, 0], "further_charges_may_be_stable": true, "transition_levels": [{"charges": "+2/0", "above_valence_band_eV": 0.77, "below_conduction_band_eV": 1.18}]}, "ground_state": {"method": "r²SCAN", "program": "our DFT code", "energy_above_hull_meV_per_atom": 67, "magnetic_order": "none"}, "notes_on_the_results": {"notes": ["VASP then ran DD-RSH-CAM on five of the defect's structures and on the perfect cell, with the atoms held. Those are the states that were stable in r²SCAN or might become so, and the hybrid hasn't tested any other charge. The valence-band top is the perfect cell's highest level, moved by r²SCAN's step from its k-point to the true top, and the gap of 2.0 eV is DD-RSH-CAM's by our DFT code. DD-RSH-CAM's share of exact exchange falls from 100% at short range to 14% at long range, which is the inverse of the crystal's electronic permittivity, and is half way between at 0.4 Å.", "As the Fermi level rises through the gap, the defect's charge goes from +2 to 0. (+2/0) lies 0.77 eV above the valence-band top and 1.18 eV below the conduction-band bottom. It takes more than one electron at once (negative U), and there the charge +1 lies 0.18 eV higher. No negative state was found to be stable in the gap (though the crossing (0/−1) lies only 0.04 eV inside the conduction band).", "Counting from the valence-band top, the study from r²SCAN's energies, in HSE06's gap of 1.7 eV, has (+2/0) at 0.61 eV. That puts (+2/0) 1.08 eV below HSE06's conduction-band bottom.", "At a charge of +2, its 3 nearest Zn (at first 2.45 Å away) move about 0.65 Å outwards, and its nearest In (at first 2.54 Å away) moves about 0.45 Å outwards. At a charge of 0, its 3 nearest Zn (at first 2.45 Å away) move by up to 0.6 Å outwards and 0.2 Å inwards, and its nearest In (at first 2.54 Å away) moves about 0.8 Å inwards.", "The study in r²SCAN has these doubts, which the hybrid hasn't tested. With the Fermi level at the conduction-band bottom, P on S's site and a distant vacancy of P together cost 0.8 eV less, so there this vacancy may turn into such a pair."]}, "run_times": {"this_property": ["Our DFT code, r²SCAN DFPT permittivity and Born charges with their ground state (4 atoms, 256 k-points, 864-point k-mesh for the density and further k-points of its own for the field's response): 45 s on 4 vCPUs (AMD EPYC).", "Our DFT code, RPA@r²SCAN dielectric matrix at one q-point with its ground state (4 atoms, 4 k-points, 824 empty bands, 150 eV screening cutoff): 15 s on 4 vCPUs (Intel Xeon).", "Our DFT code, DD-RSH-CAM single point (4 atoms, 196 k-points): 28 s on 16 vCPUs (Intel Xeon).", "Our DFT code, r²SCAN single point (4 atoms, 108 k-points): 3 s on 4 vCPUs (AMD EPYC).", "Our DFT code, HSE06 single point (4 atoms, 196 k-points): 11 s on 16 vCPUs (AMD EPYC).", "Our DFT code, r²SCAN single point with band energies (4 atoms, 196 k-points, bands at 4 k-points): 3 s on 4 vCPUs (AMD EPYC).", "Our DFT code, r²SCAN DFPT Γ-point phonons, permittivity and Born charges with their ground state (4 atoms, 256 k-points, 864-point k-mesh for the density and further k-points of its own for the field's response): 21 s on 16 vCPUs (AMD EPYC).", "pydefect, finite-size charge corrections, 18 runs: 2 to 4 s each on 4 vCPUs (AMD EPYC), summing to 49 s.", "Its runs, timed or not, include those on the perfect crystal, and the semilocal search for the defect's structures."]}}